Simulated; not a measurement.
{"formula": "VCoGa", "space_group": "P-62m", "property": "electric field gradients and quadrupole couplings", "method": {"name": "r²SCAN", "program": "dft", "known_error": "In our tests on 74 crystals, none a known magnet or with a U, 83 quadrupole couplings lay typically 10% from the measured ones, but small ones can be far off, and in four salts with nearly degenerate d orbitals Fe's Mössbauer splittings were mostly 1.6 to 3 times too large."}, "notes": ["The gradients are for atoms at rest. Vzz is the tensor's principal value of largest size. A coupling is the size of eQVzz/h, for the isotope's tabulated quadrupole moment Q (Stone, IAEA, INDC(NDS)-0833, 2021). A site's number counts its element's sites in the structure's order.", "The gradients are those of the magnetic state, whose order, uneven filling of the orbitals or slight distortion can give a site a gradient or an asymmetry that the structure's symmetry forbids. Where it makes a site's atoms differ, the largest is given. An NQR line leaves out the hyperfine field of that order, which would split it.", "The remaining notes are on the crystal's structure and ground state.", "r²SCAN puts the magnetic metals Cr, Fe and Co too low in energy beside many of their compounds, so one that has been made can seem unstable, most of all where that element is among its competing phases."], "caution": "Some of these results are doubtful; see the notes after them.", "values": {"sites": {"V": {"Vzz_1e21_V_per_m2": -4.49, "asymmetry": 0.86, "isotope": "51V", "quadrupole_coupling_size_MHz": 5.65, "highest_NQR_line_MHz": 1.12}, "Co1": {"Vzz_1e21_V_per_m2": 1.01, "asymmetry": 0.0, "isotope": "59Co", "quadrupole_coupling_size_MHz": 10.2, "highest_NQR_line_MHz": 2.2}, "Co2": {"Vzz_1e21_V_per_m2": 2.33, "asymmetry": 0.0, "isotope": "59Co", "quadrupole_coupling_size_MHz": 23.7, "highest_NQR_line_MHz": 5.07}, "Ga": {"Vzz_1e21_V_per_m2": 7.76, "asymmetry": 0.07, "Vzz_axis": "along c (towards a neighbouring Ga)", "isotope": "69Ga", "quadrupole_coupling_size_MHz": 32.1, "highest_NQR_line_MHz": 16.1}}}, "structure": {"cell": {"a": 6.927, "c": 2.665}, "sites": [["V", "3f", 0.3654, 0, 0], ["Co", "1a", 0, 0, 0], ["Co", "2d", "1/3", "2/3", 0.5], ["Ga", "3g", 0.7013, 0, 0.5]], "relaxed_in": "r²SCAN", "starting_structure": "a calculated one from the Alexandria database"}, "ground_state": {"method": "r²SCAN", "program": "dft", "energy_above_hull_meV_per_atom": 94, "magnetic_order": "antiferromagnetic"}, "notes_on_the_results": {"notes": ["By Löwdin's projections, Ga's p orbital along the axis of Vzz holds 0.77 electrons, and the two across it 0.97 each on average. These counts move charge from anions to cations, so they compare only between sites with like neighbours, and to about 0.03 electron. In our tests an imbalance of under 0.2 electron followed the gradient poorly.", "At V, Co1 and Co2, a coarser mesh of k-points may change the gradient by up to a quarter, or by 0.04 × 10²¹ V/m² where it is small.", "Where the asymmetry is near 1, Vzz's sign and axis say little.", "The remaining notes are on the crystal's structure and ground state.", "DFT often gives a metal weak moments that the real one lacks, so this one's may not be real."]}, "run_times": {"this_property": ["r²SCAN single point with electric field gradients, 2 runs (18 atoms, spin-polarised): 49 s (490 k-points) and 54 s (972 k-points) on 16 vCPUs (AMD EPYC).", "r²SCAN single point (18 atoms, 490 k-points, spin-polarised): 67 s on 16 vCPUs (AMD EPYC).", "Together these used 45 vCPU-minutes."]}}